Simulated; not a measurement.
{"formula": "MgMnRh2", "space_group": "P4/mmm", "property": "electric field gradients and quadrupole couplings", "method": {"name": "r²SCAN", "program": "dft", "known_error": "In our tests on 74 crystals, none a known magnet or with a U, 83 quadrupole couplings lay typically 10% from the measured ones, but small ones can be far off, and in four salts with nearly degenerate d orbitals Fe's Mössbauer splittings were mostly 1.6 to 3 times too large."}, "notes": ["The gradients are for atoms at rest. Vzz is the tensor's principal value of largest size. A coupling is the size of eQVzz/h, for the isotope's tabulated quadrupole moment Q (Stone, IAEA, INDC(NDS)-0833, 2021).", "The gradients are those of the magnetic state, whose order, uneven filling of the orbitals or slight distortion can give a site a gradient or an asymmetry that the structure's symmetry forbids. Where it makes a site's atoms differ, the largest is given. An NQR line leaves out the hyperfine field of that order, which would split it.", "The remaining notes are on the crystal's structure and ground state.", "r²SCAN can give a metal moments that are too large, or that the real one lacks, and can choose the wrong order."], "caution": "Some of these results are doubtful; see the notes after them.", "structure": {"cell": {"a": 3.051, "c": 6.135}, "sites": [["Mg", "1a", 0, 0, 0], ["Mn", "1b", 0, 0, 0.5], ["Rh", "2h", 0.5, 0.5, 0.2599]], "relaxed_in": "r²SCAN", "starting_structure": "a calculated one from the Open Quantum Materials Database"}, "values": {"sites": {"Mg": {"Vzz_1e21_V_per_m2": 0.04, "asymmetry": 0.17, "isotope": "25Mg", "quadrupole_coupling_size_MHz": 0.198, "highest_NQR_line_MHz": 0.059}, "Mn": {"Vzz_1e21_V_per_m2": -0.33, "asymmetry": 0.65, "Vzz_axis": "along c", "isotope": "55Mn", "quadrupole_coupling_size_MHz": 2.62, "highest_NQR_line_MHz": 0.734}, "Rh": {"Vzz_1e21_V_per_m2": 1.45, "asymmetry": 0.77}}}, "ground_state": {"method": "r²SCAN", "program": "dft", "energy_above_hull_meV_per_atom": 0, "magnetic_order": "antiferromagnetic"}, "notes_on_the_results": {"notes": ["By Löwdin's projections, Mn's d orbitals hold 5.49 electrons, and dxy + dx²−y² − (dxz + dyz)/2 − dz² is −0.01, with z along the axis of Vzz. These counts move charge from anions to cations, so they compare only between sites with like neighbours, and to about 0.03 electron. A positive imbalance makes Vzz more positive, but uneven p orbitals, which aren't counted, often outweigh it.", "At Mg and Rh, a coarser mesh of k-points may change the gradient by up to a quarter, or by 0.04 × 10²¹ V/m² where it is small.", "The remaining notes are on the crystal's structure and ground state.", "In its magnetic order, a distortion shifts atoms by up to 0.02 Å, which is averaged out in the structure that is given."]}, "run_times": {"this_property": ["r²SCAN single point with electric field gradients, 2 runs (16 atoms, spin-polarised): 30 s (384 k-points) and 47 s (864 k-points) on 16 vCPUs (AMD EPYC).", "r²SCAN single point (16 atoms, 384 k-points, spin-polarised): 42 s on 16 vCPUs (AMD EPYC).", "Together these used 32 vCPU-minutes."]}}